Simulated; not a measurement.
{"series": "Knocking atoms off Si₀.₅Ge₀.₅(100)-(2×1), with one H on each dimer atom, then modified (added HCl: 3 in the cell, or 2.4 per nm²), along the normal", "what_changes": "the kicked atoms", "about": "These values are gathered from the members' own records, and the series may have further members that aren't given here. A pair of members is compared in the methods that have both. The methods disagree on it if two put it in opposite orders, each by more than any stated margin, and it's otherwise too close to tell if one is within that margin. Signs are counted likewise. A percentage is null where the mean size is within the margin. Agreement between methods doesn't show that they're right.", "quantities": [{"quantity": "the least kick that takes it off, in eV", "methods_and_checks": ["Molecular dynamics in r²SCAN in VASP, on few k-points, with each threshold found to within 3%. Where surfaces are compared, each has one site, chosen for its few bonds to the host, and beside a foreign atom if any is. It needn't be the easiest site. A group's atoms all get the same velocity, and the threshold for a recoil of just one of them could be quite different. A sample was searched again in other functionals. Three thresholds in r²SCAN were checked against electron-beam damage. A threshold's largest part is the energy to free an atom, which was checked by 24 elements' cohesive energies, without zero-point or spin–orbit terms. In r²SCAN those are a mean of 0.36 eV (6%) off, and the differences between elements 0.51 eV (25%), of which 94% have the right sign. The three thresholds meet the marks that were set beforehand, and those differences miss theirs, of 20%. Neither check has a surface of this sort, so it's unchecked."], "members": [{"member": "Cl from atom 81, with 1 bond to Si", "note": "Cl₃Si leaves.", "r²SCAN": 4.09, "PBEsol": 4.62, "RPBE": 3.49}, {"member": "GeH₂ from atom 59, with 2 bonds to Si", "r²SCAN": 6.25}, {"member": "GeH₂ from atom 77, with 2 bonds to Ge", "r²SCAN": 5.04}, {"member": "H from atom 64, with 1 bond to Ge", "r²SCAN": 3.24}, {"member": "SiCl₃ from atom 60, with 1 bond to Ge", "r²SCAN": 3.83}]}, {"quantity": "the frozen removal energy, in eV", "methods_and_checks": ["In VASP, on few k-points. The energy to take the kicked atoms far away with every atom frozen, theirs and the slab's, as single points on the r²SCAN structure. The slab and the free atoms are each neutral, and each the lowest that a few starting spins led to. The other methods start from r²SCAN's electronic states, and only rVV10 has long-range dispersion. Nothing relaxes, so it's more than a desorption energy. It can't be measured."], "members": [{"member": "Cl from atom 81, with 1 bond to Si", "r²SCAN": 4.44, "r²SCAN+rVV10": 4.53, "PBEsol": 4.69, "RPBE": 4.14, "HSE06": 4.43}, {"member": "GeH₂ from atom 59, with 2 bonds to Si", "r²SCAN": 4.62, "r²SCAN+rVV10": 4.82, "PBEsol": 4.61, "RPBE": 3.86, "HSE06": 4.6}, {"member": "GeH₂ from atom 77, with 2 bonds to Ge", "r²SCAN": 4.25, "r²SCAN+rVV10": 4.46, "PBEsol": 4.23, "RPBE": 3.35, "HSE06": 4.22}, {"member": "H from atom 64, with 1 bond to Ge", "r²SCAN": 3.17, "r²SCAN+rVV10": 3.19, "PBEsol": 3.17, "RPBE": 2.95, "HSE06": 3.15}, {"member": "SiCl₃ from atom 60, with 1 bond to Ge", "r²SCAN": 2.75, "r²SCAN+rVV10": 3.04, "PBEsol": 2.8, "RPBE": 2.19, "HSE06": 2.69}], "agreement": {"margin": 0.1, "all methods": {"on_each_member's_sign": {"agree": 5, "disagree": 0}, "on_each_pair's_order": {"agree": 8, "disagree": 1, "too_close_to_tell": 1}}, "r²SCAN+rVV10 against r²SCAN": {"on_each_member's_sign": {"agree": 5, "disagree": 0}, "on_each_pair's_order": {"agree": 9, "disagree": 0, "too_close_to_tell": 1}, "mean_difference": 0.162, "mean_absolute_difference_as_percent_of_the_mean_size": 4.2, "mean_absolute_difference_in_changes_between_members_as_percent_of_their_mean_size": 13.2}, "PBEsol against r²SCAN": {"on_each_member's_sign": {"agree": 5, "disagree": 0}, "on_each_pair's_order": {"agree": 9, "disagree": 0, "too_close_to_tell": 1}, "mean_difference": 0.054, "mean_absolute_difference_as_percent_of_the_mean_size": 1.7, "mean_absolute_difference_in_changes_between_members_as_percent_of_their_mean_size": 12.0}, "RPBE against r²SCAN": {"on_each_member's_sign": {"agree": 5, "disagree": 0}, "on_each_pair's_order": {"agree": 9, "disagree": 1}, "mean_difference": -0.548, "mean_absolute_difference_as_percent_of_the_mean_size": 14.2, "mean_absolute_difference_in_changes_between_members_as_percent_of_their_mean_size": 36.3}, "HSE06 against r²SCAN": {"on_each_member's_sign": {"agree": 5, "disagree": 0}, "on_each_pair's_order": {"agree": 10, "disagree": 0}, "mean_difference": -0.028, "mean_absolute_difference_as_percent_of_the_mean_size": 0.7, "mean_absolute_difference_in_changes_between_members_as_percent_of_their_mean_size": 2.2}}}]}